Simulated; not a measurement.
{"formula": "LaFeRuGe2", "space_group": "I-4m2", "property": "orbital make-up of the electronic states", "method": {"name": "r²SCAN, with Löwdin's projections of the states", "program": "our DFT code", "known_error": "In our tests on 61 crystals, our DFT code and VASP agreed within 0.05 eV on a centre and 1 point on a share nine times in ten, but another choice of orbitals often changes a share by 10 to 60% of itself, and typically moves a centre by 0.1 eV, or by 0.3 for an early metal's d and 0.7 for a metal's p."}, "notes": ["Our DFT code projects the states on free atoms' orbitals, made orthogonal by Löwdin's method, and our own script averages over energy, so counts and shares are approximate.", "A shell's centre is the mean energy of the middle 80% of its filled states, over all its element's atoms, and its marks are the means around their 10% and 90% points. Its count includes its share of the bonds, so a formally empty shell has one too.", "Energies are from the Fermi level, and states are counted down to −12 eV, or −17 for La 5d, Ge 4s and Ge 4p. A shell may have gaps between its marks, so its centre is a mean and needn't be a level. Weight in a distant band can pull a mark far out, and the centre too.", "Densities of states are of both spins, and are converged to about 5%, except beside narrow peaks and in dips. Those at the Fermi level are averaged over about 0.1 eV, so beside a steep edge they take in its tail.", "The rest of the states lies in shells that aren't named, such as most elements' outer s, or in no orbital, as between the atoms. Most metals' empty p shells aren't projected on, so their neighbours' counts and shares take in part of that weight.", "The d shell of La is wide enough to take in part of the neighbours' states, so its weight in the filled states and at the Fermi level can be too high.", "The f shell of La is empty in the free atom, so its count is mixed in from other states, and its weight in the filled states and at the Fermi level depends much on the projection.", "The remaining notes are on the crystal's structure and ground state.", "r²SCAN puts the magnetic metals Cr, Fe and Co too low in energy beside many of their compounds, so one that has been made can seem unstable, most of all where that element is among its competing phases.", "r²SCAN can give a metal moments that are too large, or that the real one lacks, and can choose the wrong order."], "caution": "The crystal's structure or ground state is in some doubt; see the notes after the results.", "structure": {"cell": {"a": 4.105, "c": 10.953}, "sites": [["La", "2a", 0, 0, 0], ["Fe", "2c", 0, 0.5, 0.25], ["Ru", "2d", 0, 0.5, 0.75], ["Ge", "4e", 0, 0, 0.3741]], "relaxed_in": "r²SCAN", "starting_structure": "a calculated one from the Alexandria database"}, "values": {"filled_shells": {"La 5d": {"electrons_per_atom": 2.2, "centre_eV": -2.76, "lower_mark_eV": -8.2, "upper_mark_eV": -0.4}, "La 4f": {"electrons_per_atom": 0.2, "centre_eV": -2.01, "lower_mark_eV": -5.4, "upper_mark_eV": -0.4}, "Fe 3d": {"electrons_per_atom": 6.6, "centre_eV": -3.06, "lower_mark_eV": -4.6, "upper_mark_eV": -0.9}, "Ru 4d": {"electrons_per_atom": 7.5, "centre_eV": -2.43, "lower_mark_eV": -4.7, "upper_mark_eV": -0.8}, "Ge 4s": {"electrons_per_atom": 1.3, "centre_eV": -9.22, "lower_mark_eV": -10.2, "upper_mark_eV": -5.5}, "Ge 4p": {"electrons_per_atom": 2.9, "centre_eV": -3.29, "lower_mark_eV": -5.7, "upper_mark_eV": -1.2}}, "states_at_the_fermi_level_per_eV_per_atom": 0.5, "mean_states_per_eV_per_atom_in_ranges_from_the_fermi_level": {"−1.5 to 0 eV": 0.7, "−0.3 to 0 eV": 0.42, "0 to 0.3 eV": 0.49, "0 to 1.5 eV": 0.78}, "shares_at_the_fermi_level_percent": {"Fe 3d": 37, "Ru 4d": 25, "La 5d": 19, "Ge 4p": 11, "La 4f": 3, "Ge 4s": 1, "the rest": 4}, "states_at_the_fermi_level_per_eV_per_atom_of_its_element": {"La 5d": 0.47, "La 4f": 0.062, "Fe 3d": 0.91, "Ru 4d": 0.62, "Ge 4s": 0.015, "Ge 4p": 0.14}}, "ground_state": {"method": "r²SCAN", "program": "our DFT code", "energy_above_hull_meV_per_atom": 51, "magnetic_order": "antiferromagnetic"}, "notes_on_the_results": {"notes": ["Within 1.5 eV of the Fermi level the density of states, per eV and atom and averaged over about 0.1 eV, is highest (1.22) at +0.55 eV. It stays above half of that from +0.38 to +1.43 eV. Within 1.5 eV of the Fermi level it is lowest (0.40) at −0.15 eV.", "The remaining notes are on the crystal's structure and ground state.", "In its magnetic order, a distortion strains the crystal by up to 0.4%, which is averaged out in the structure that is given."]}, "run_times": {"this_property": ["Our DFT code, r²SCAN single point with density of states (10 atoms, 405 k-points, 2,601-point k-mesh for the density of states, spin-polarised): 2.8 min on 16 vCPUs (AMD EPYC)."]}}